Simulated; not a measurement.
{"formula": "CrSbO4", "space_group": "Cmmm", "property": "refractive index and optical absorption", "method": {"name": "r²SCAN+U by independent particles, moved to HSE06's gap, without excitons, local fields, phonons or spin–orbit coupling", "program": "dft", "known_error": "We have no test on magnets, and in our tests on 54 other crystals with direct gaps over 1.2 eV, it missed the refractive index measured below the gap by 3% on average."}, "notes": ["In a magnet one shift for all transitions is crude, and those within an ion's own shell, which colour many such crystals, are missing. If p, d or f levels of Sb form a band edge, spin–orbit coupling mixes them, which can brighten a weak or forbidden transition, though not one that parity forbids, and can shrink the spread between polarisations.", "The onsets share the error of HSE06's gap. In our tests on 44 magnetic insulators of 3d metals, HSE06 missed the measured gap, mostly an edge of absorption, by 0.7 eV on average, and was usually too wide.", "The remaining notes are on the crystal's structure and ground state.", "In our tests on oxides, the gap in r²SCAN with a U missed measured ones by 0.5 eV on average, and was about as often too wide as too narrow.", "r²SCAN+U can choose the wrong magnetic order, or give one to a crystal that really has none."], "caution": "Some of these results are doubtful; see the notes after them.", "structure": {"cell": {"a": 6.391, "b": 6.563, "c": 3.09}, "sites": [["Cr", "2a", 0, 0, 0], ["Sb", "2c", 0.5, 0, 0.5], ["O", "4h", 0.1948, 0, 0.5], ["O", "4i", 0, 0.3049, 0]], "relaxed_in": "r²SCAN+U (U = 1 eV on Cr)", "starting_structure": "a calculated one from the Materials Project"}, "values": {"refractive_index_at_long_wavelengths": 2.04, "electronic_permittivity": 4.17, "refractive_index_at_589_nm": 2.09, "refractive_index_at_589_nm_by_polarisation": {"along a": 2.08, "along b": 2.02, "along c": 2.16}, "birefringence_at_long_wavelengths": 0.136, "birefringence_at_589_nm": 0.141, "abbe_number": 33, "onset_of_direct_absorption_at_1_per_μm_eV": 4.44, "onset_above_band_gap_eV": 1.46, "onset_of_direct_absorption_at_10_per_μm_eV": 4.89, "direct_absorption_at_589_nm_per_μm": 0, "efficiency_of_an_ideal_solar_cell_0.5_μm_thick_by_direct_absorption_percent": 0.1}, "ground_state": {"method": "r²SCAN+U", "program": "dft", "energy_above_hull_meV_per_atom": 10, "magnetic_order": "antiferromagnetic"}, "notes_on_the_results": {"notes": ["Every transition is moved up by 1.36 eV, which makes the least direct gap 3.07 eV, as in HSE06. The band gap in HSE06 is 2.98 eV, and without phonons nothing is absorbed between the two.", "The transition across r²SCAN+U's least direct gap is forbidden or nearly so: its Kane energy 2|p|²/m is under 0.01 eV. The first transition at that point whose mean Kane energy is 1 eV or more lies 2.82 eV higher.", "Direct absorption that is under 1 per μm, but can still matter in a thick piece, begins at the least direct gap of 3.07 eV.", "Some polarisation reaches 1 per μm at 4.37 eV, and at 4.69 eV all of them do, a spread of 0.32 eV. By axis, it is first reached at 4.47 eV along a, 4.37 eV along b and 4.69 eV along c.", "Up to 10 eV, the mean ε₂, smoothed, has a peak of 6.1 at 7.8 eV.", "Sunlight (AM1.5G) offers 2.0 mA/cm² above the band gap of 2.98 eV, of which a film 500 nm thick on a mirror, with no reflection at its front, absorbs 0.0 by direct transitions. With only the radiative loss of a perfect absorber with that gap, a film's efficiency would be 0.1%.", "The order of its spins splits polarisations that the given structure makes alike, so the spread of the onsets is unsure, and the birefringence may owe something to that order.", "The remaining notes are on the crystal's structure and ground state.", "The crystal lies 10 meV per atom above another structure of this formula, one built by analogy with a form of VSbO₄, in space group I4_1md."]}, "run_times": {"this_property": ["HSE06 single point with band energies (12 atoms, 70 k-points, bands at 7 k-points, spin-polarised): 15 s on 16 vCPUs (AMD EPYC).", "r²SCAN+U single point with independent-particle optics, 2 runs (12 atoms, 288 k-points, spin-polarised): 24 s (1 k-point for the optics, 27 empty bands) and 42 min (42 empty bands) on 4 vCPUs (AMD EPYC).", "Together these used 2.9 vCPU-hours."]}}